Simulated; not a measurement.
{"formula": "Ge4SeS3", "space_group": "P-1", "property": "a dopant's or impurity's charge states, levels and formation energy", "of": {"defect": "Pb on Ge's site", "site": ["Ge", "2i", 0.3783, 0.2491, 0.8775]}, "series": ["Guests on Ge's site in Ge4SeS3 (P-1)", "Pb on Ge's site in different crystals"], "results": {"r²SCAN+rVV10": {"method": {"name": "r²SCAN+rVV10 supercell at one k-point, searched from several starting structures in PBEsol, corrected for its size, and set against HSE06's band edges, with the energies of the states that are stable or nearly so from a larger supercell of 144 atoms at four k-points", "program": "VASP 6.6.1 for the supercells and the alignment of the band edges, and our DFT code for the host's permittivities, gap in HSE06 and competing phases, with our own scripts for the search, the relaxations and the size correction", "known_error": "As it's run here, against 16 measured levels of s and p elements on a site (12 in Si or Ge), this method was 0.09 eV off on average, or 7% of the gap (34% at worst), where guessing mid-gap is 31% off. That passed our mark. It gave no value for 2 more. The tests of the method as it's run here weren't blind: the calculation, and our rules for which values count, were refined after results on those cases had been seen, though nothing was fitted to them. Formation energies were checked only for 8 interstitial 3d metals in Si, and were 0.43 eV (16%) from measured ones on average, and mostly too low.", "formation_energies": "They are VASP's, all shifted by under 0.01 eV, which is our DFT code's difference from it on single points at a charge of 0, each with its own elements. That is because VASP's PAW files here are lighter."}, "values": {"host_band_gap_in_HSE06_eV": 1.62, "stable_charges": [0], "transition_levels": [], "formation_energy_with_fermi_level_at_valence_band_top_eV": {"0": 0.19}, "formation_energy_with_fermi_level_in_mid_gap_eV": 0.19, "growth_for_these_energies": {"favours_the_defect": "most", "chemical_potentials_from_elements_at_0_K_eV": {"Pb": -0.92, "Ge": 0.0}, "in_equilibrium_with": ["the phases into which the crystal would decompose, in its place", "elemental Ge", "solid GeS₂ from the Materials Project", "solid PbGeS₃ from the Materials Project"]}}, "bader_charges": {"method": "Bader's partition of r²SCAN+rVV10's density in our DFT code, on VASP's structures and spins, in units of e. They are usually much smaller than formal charges.", "by_the_cell's_charge": {"0": {"guest": 1.02, "atom_that_it_replaces": 0.86, "nearest_neighbours": [{"element": "Ge", "count": 2, "mean_charge": 0.8, "in_the_perfect_crystal": 0.83}, {"element": "S", "count": 6, "mean_charge": -0.88, "in_the_perfect_crystal": -0.86}]}}}, "second_code": {"method": "Our DFT code repeated the stable states in r²SCAN+rVV10 as single points on VASP's structures and spins, with its own PAW files and its own energies of the elements. It then searched each for a lower electronic state, with the spin free and the atoms held. The structures, the band edges, any change in a larger supercell and any hydrogen-like estimate are taken from the first calculation, so those aren't checked.", "formation_energy_from_the_elements_in_mid_gap": {"VASP_eV": -0.73, "dft_eV": -0.72, "difference_as_percent": 0.3}, "search_by_charge": {"0": "It found no state more than 0.05 eV lower."}}}, "HSE06": {"method": {"name": "HSE06 supercell at one k-point, with the atoms relaxed from where r²SCAN+rVV10 left them after a search in PBEsol, and corrected for its size, with r²SCAN+rVV10's changes of energy in a larger supercell of 144 atoms at four k-points", "program": "Our DFT code, after the semilocal runs in VASP 6.6.1, with our own scripts for the search, the relaxations and the size correction", "known_error": "As it's run here, against 18 measured levels of s and p elements on a site (13 in Si or Ge), this method was 0.08 eV off on average, or 9% of the gap (36% at worst), and mostly too high, where guessing mid-gap is 32% off. That passed our mark. The tests of the method as it's run here weren't blind: the calculation, and our rules for which values count, were refined after results on those cases had been seen, though nothing was fitted to them."}, "values": {"host_band_gap_eV": 1.64, "stable_charges": [0], "transition_levels": []}}, "DD-RSH-CAM": {"method": {"name": "DD-RSH-CAM supercell at one k-point, with the atoms relaxed from where r²SCAN+rVV10 left them after a search in PBEsol, and corrected for its size, with r²SCAN+rVV10's changes of energy in a larger supercell of 144 atoms at four k-points", "program": "Our DFT code, after the semilocal runs in VASP 6.6.1, with our own scripts for the search, the relaxations and the size correction", "known_error": "As it's run here, against 16 measured levels of s and p elements on a site (13 in Si or Ge), this method was 0.10 eV off on average, or 10% of the gap (42% at worst), and mostly too high, where guessing mid-gap is 31% off. That passed our mark. It gave no value for 2 more. The tests of the method as it's run here weren't blind: the calculation, and our rules for which values count, were refined after results on those cases had been seen, though nothing was fitted to them."}, "values": {"host_band_gap_eV": 1.57, "stable_charges": [0], "transition_levels": []}}}, "agreement": "The functionals r²SCAN+rVV10, HSE06 and DD-RSH-CAM agree that this defect stays neutral, with no donor or acceptor level. These results aren't independent: the hybrids start from r²SCAN+rVV10's structures and spins, or from each other's, and try no other charge, and r²SCAN+rVV10 takes HSE06's band edges.", "formation_energy_from_the_elements_in_mid_gap": {"about": "The guest comes from its element at 0 K, and any atom that it replaces returns to its own, so no compound limits their chemical potentials. The Fermi level is in the middle of HSE06's gap, and each method has its own lowest charge there. The elements have r²SCAN's structures and magnetic orders in each method, but for weak moments and moves worth under 0.05 eV, and any change that r²SCAN found in a larger supercell is added in each. Unless it's noted otherwise, the r²SCAN and rev-vdW-DF2 values are VASP's, shifted by our DFT code's difference from it on single points in r²SCAN. The HSE06 value comes from the same code and supercells as its levels, with no dispersion forces. The rev-vdW-DF2 value comes from single points in VASP on r²SCAN's structures and spins, at each charge within 0.5 eV of the lowest in r²SCAN. HSE06's and rev-vdW-DF2's formation energies haven't been checked against measurements.", "r²SCAN+rVV10": {"program": "VASP, shifted towards our DFT code", "charge": 0, "energy_eV": -0.72}, "HSE06": {"program": "our DFT code", "charge": 0, "energy_eV": -0.55, "by_charge_with_fermi_level_at_valence_band_top_eV": {"0": -0.55}}, "rev-vdW-DF2": {"program": "VASP, shifted towards our DFT code", "charge": 0, "energy_eV": -0.31}, "agreement": {"on_the_sign": "they agree", "spread_eV": 0.41, "spread_as_percent_of_the_mean_size": 78}}, "explaining_quantities": {"about": "These are for the first supercell, and the charges that came out stable, except those whose energy is only an estimate. Each functional relaxes from the last one's structure, and stops once it's predicted to gain under 8 meV more (16 in r²SCAN, after its first step), so distances may be a few hundredths of an Å off its own minimum, or still the last one's. One k-point can split bonds that should be equal, by as much as 6% for a soft centre in a narrow gap, and so a splitting of that size doesn't show a real distortion. A guest's move off its site may be false too. Orbitals are Kohn–Sham ones at the supercell's one k-point, which misses the band edges, and count from that functional's own valence-band top with no correction for the cell's charge, so they aren't transition levels. The nearest atoms needn't all be bonded.", "host_band_edges_on_r²SCAN+rVV10's_structure_with_the_mean_potentials_aligned": {"r²SCAN+rVV10": {"valence_band_top_eV": 0.0, "conduction_band_bottom_eV": 1.24}, "HSE06": {"valence_band_top_eV": -0.19, "conduction_band_bottom_eV": 1.43}}, "host_static_permittivity_in_r²SCAN_principal_values": [16.8, 17.2, 20.9], "r²SCAN+rVV10": {"moments_and_shares": "within VASP's atomic spheres", "nearest_atoms_of_the_replaced_atom_Å": {"S": [2.44, 2.44, 2.45]}, "by_charge": {"0": {"nearest_atoms_Å": {"S": [2.76, 2.76, 2.79, 3.27, 3.3, 3.31], "Ge": [3.23, 3.24]}, "guest_off_its_site_Å": 0.25, "largest_move_of_a_host_atom_Å": 0.2, "the_cell's_moment_μB": 0, "highest_filled_orbital": {"eV": -0.21, "percent_on_the_guest": 0}, "lowest_empty_orbital": {"eV": 1.32, "percent_on_the_guest": 4}}}}, "HSE06": {"moments_and_shares": "Hirshfeld's and Voronoi's, in our DFT code", "nearest_atoms_of_the_replaced_atom_Å": {"S": [2.43, 2.44, 2.44]}, "by_charge": {"0": {"nearest_atoms_Å": {"S": [2.74, 2.75, 2.77, 3.27, 3.32, 3.33], "Ge": [3.27, 3.28]}, "guest_off_its_site_Å": 0.24, "largest_move_of_a_host_atom_Å": 0.22, "the_cell's_moment_μB": 0, "highest_filled_orbital": {"eV": -0.22, "percent_on_the_guest": 0}, "lowest_empty_orbital": {"eV": 1.72, "percent_on_the_guest": 4}}}}, "DD-RSH-CAM": {"moments_and_shares": "Hirshfeld's and Voronoi's, in our DFT code", "nearest_atoms_of_the_replaced_atom_Å": {"S": [2.44, 2.44, 2.45]}, "by_charge": {"0": {"nearest_atoms_Å": {"S": [2.75, 2.75, 2.78, 3.26, 3.32, 3.32], "Ge": [3.26, 3.27]}, "guest_off_its_site_Å": 0.24, "largest_move_of_a_host_atom_Å": 0.22, "the_cell's_moment_μB": 0, "highest_filled_orbital": {"eV": -0.21, "percent_on_the_guest": 0}, "lowest_empty_orbital": {"eV": 1.67, "percent_on_the_guest": 4}}}}}, "structure": {"host": {"relaxed_in": "r²SCAN+rVV10", "relaxed_by": "our DFT code", "cell": {"a": 5.773, "b": 5.773, "c": 11.269, "alpha": 101.96, "beta": 101.63, "gamma": 101.46}, "sites": [["Ge", "2i", 0.1141, 0.2519, 0.1172], ["Ge", "2i", 0.2436, 0.6238, 0.6297], ["Ge", "2i", 0.2426, 0.8629, 0.371], ["Ge", "2i", 0.3783, 0.2491, 0.8775], ["Se", "2i", 0.299, 0.2985, 0.3499], ["S", "2i", 0.1939, 0.2135, 0.657], ["S", "2i", 0.2077, 0.6946, 0.1495], ["S", "2i", 0.2966, 0.8087, 0.8512]], "starting_structure": "an ordered model of a disordered alloy, made by putting other elements into a structure from the Materials Project or the Crystallography Open Database and relaxing it with the learned potential PET-OMat"}, "defect_in_r²SCAN+rVV10": {"supercell_vectors_Å": [[2.353, -11.303, 0.0], [-11.546, -0.059, -0.001], [-3.515, 2.827, -10.665]], "the_16_nearest_atoms_from_the_guest_by_charge_Å": {"0": [["S", 0.22, -2.71, -0.48], ["S", 2.7, 0.34, -0.48], ["S", -0.46, 0.32, -2.73], ["Ge", 0.35, 2.05, 2.48], ["Ge", -2.02, -0.81, 2.4], ["S", 1.43, -1.23, 2.67], ["S", -0.96, 3.11, -0.56], ["S", -3.25, 0.28, -0.55], ["Ge", 2.52, 2.72, -0.16], ["Ge", -2.14, -3.03, -0.17], ["S", -2.05, 1.62, 2.73], ["Ge", -0.57, 2.71, -2.95], ["Ge", -2.81, -0.08, -2.94], ["Ge", 3.0, -0.02, -2.85], ["Ge", 0.6, -2.97, -2.84], ["Ge", -3.33, 2.69, -0.19]]}}}, "notes": {"on all the methods": ["Charges from +2 to −2 were calculated, in a supercell of 64 atoms whose images lie 11.5 Å apart. There, at one mean-value k-point, away from Γ, VASP relaxed 65 defect structures with PBEsol, and then, with r²SCAN+rVV10, the best at each charge that the defect held. A relaxation stops, often at its first step in the second functional, once it is predicted to gain under 4 meV more in the first or 8 meV in the second (16 after its first step), and that gain is counted. One that runs out of steps may have up to 50 meV left. The size correction (after Kumagai and Oba) uses a static permittivity of 17 to 21 by axis. Of the structures in PBEsol, 4 began from random distortions on the reported site, at a charge of 0. Where PBEsol left other forms near the best there, the lowest few were relaxed in r²SCAN+rVV10 too. That stage found no clearly lower state that is counted. Each of three sites of Ge had its own search through the charges. The numbers here are for the site Ge4, on which the defect costs least in r²SCAN+rVV10, to within 0.1 eV, in mid-gap. Of the four sites that Ge has, only three were calculated.", "Spin–orbit coupling is left out, and could move a level in the 6p shell of Pb by half an eV or more, though hardly one in its 6s shell.", "The levels on the other sites are only for information, and are from r²SCAN+rVV10's energies in the first supercell, counted from HSE06's valence-band top. On Ge3 it costs 0.05 eV more in mid-gap, and has no level in the gap. On Ge1 it costs 0.03 eV more in mid-gap, and has no level in the gap.", "An electron that might trap itself beside it wasn't sought.", "Only the nearest neighbours are listed, so longer bonds may be left out.", "An element's sites are numbered in the order in which the structure lists them.", "Every value leaves out spin–orbit coupling, which in r²SCAN+rVV10 hardly changes the host's gap.", "The host was relaxed with its symmetry kept. On a coarser k-mesh that both codes took, VASP's gap with the supercell's PAW files differs from our DFT code's in HSE06 by +0.005 eV (+0.3%), and in DD-RSH-CAM by +0.045 eV (+2.9%). The conduction-band bottom is set by our DFT code's gap, so depths below it from VASP's cells would change by as much against VASP's own.", "DD-RSH-CAM's share of exact exchange comes from the electronic permittivity in r²SCAN, and wasn't made self-consistent. Fitted to the screening in the random-phase approximation on r²SCAN's bands, its inverse range is 1.26 Å⁻¹.", "The search can still miss a lower structure. In 91 settled defects of a random sample, twelve further random starting structures at each charge that they held lowered the least energy at some Fermi level by over 0.1 eV in 11, in r²SCAN's first supercell. The median of those falls was 0.4 eV (17% of the gap), and the largest 1.9 eV. Counting unstable charges too, 27 of 424 states fell by over 0.1 eV. This record's values include no such further random structures.", "To scale any error here, 0.1 eV is 6.2% of this crystal's gap in HSE06. The tests and other runs of ours that the methods' notes cite mostly used earlier builds of the programs."], "on r²SCAN+rVV10": ["Aligned by the mean electrostatic potential, HSE06's valence-band top lies 0.19 eV below r²SCAN+rVV10's, and its conduction-band bottom 0.19 eV above r²SCAN+rVV10's, whose gap is 1.24 eV with the supercell's settings. Unless it is said below, a deep level stays put while those edges move, so its depth changes by that edge's shift.", "With r²SCAN+rVV10, VASP also relaxed the states that are stable or nearly so in a larger supercell, of 144 atoms whose images lie 15.3 Å apart, and corrected them likewise. That changed their energies by 0.00 eV at 0. In that cell they and the perfect crystal were last relaxed with four k-points in place of one, which by itself changed their energies by up to 0.01 eV. The results include those changes, while the structures are the first cell's. Any other charge takes the change of the nearest one that was repeated. Counting from the valence-band top, the first cell alone gave no level in the gap.", "The defect is neutral at every Fermi level, with no level in the gap.", "At a charge of 0, it has 6 S at 2.76 to 3.31 Å and 2 Ge at 3.24 Å, where Ge had 6 S at 2.44 to 3.42 Å and 2 Ge at 3.36 to 3.39 Å, and lies 0.3 Å off the site.", "These energies put the crystal 27 meV per atom above its competing phases of other formulas, which is within the functional's error, so it is taken as level with them, which narrows the chemical potentials' range or fixes them.", "With the Fermi level at the valence-band top, the formation energy is 1.66 eV at a charge of +2. By these runs that charge is never stable, and in a larger cell the defect may not keep it.", "The chemical potentials rest on energies at 0 K in r²SCAN+rVV10, by our DFT code, of the elements, the host and any competing phases, each relaxed within its symmetry and searched for lower magnetic states in small cells. Those phases were picked from lists of known and predicted crystals by earlier calculations and learned potentials' estimates, so one may have been missed. Unmeasured cells that seem to be only the host with a little of the guest weren't counted."], "on HSE06": ["Our DFT code then relaxed the perfect cell and two of the defect's structures in HSE06, on the same lattice but without dispersion forces. The perfect cell's atoms moved by up to 0.02 Å, which gained 0.02 eV, and the defect's structures were given the same moves beforehand. The valence-band top and the gap of 1.64 eV are HSE06's by our DFT code for the crystal's own cell, whose atoms were relaxed likewise, but on a k-mesh and with its symmetry kept. That widened the gap by 0.02 eV.", "At each structure's end our DFT code searched for a lower electronic state, with the net spin free. The atoms were held in that search, so it can miss a state that is lower only once they have moved. For the states that count it found none more than 0.03 eV lower.", "With r²SCAN+rVV10, VASP also relaxed the states that are stable or nearly so in a larger supercell, of 144 atoms whose images lie 15.3 Å apart, and corrected them likewise. That changed their energies by 0.00 eV at 0. In that cell they and the perfect crystal were last relaxed with four k-points in place of one, which by itself changed their energies by up to 0.01 eV. HSE06 wasn't run in that cell, and its energies at those charges are given the same changes. Any other charge takes the change of the nearest one that was repeated.", "The defect is neutral at every Fermi level, with no level found in the gap. No positive state was found to be stable in the gap. No negative state was found to be stable in the gap.", "Counting from the valence-band top, the study from r²SCAN+rVV10's energies, in HSE06's gap of 1.62 eV on r²SCAN's structure, has no level in the gap.", "At a charge of 0, it has 6 S at 2.74 to 3.33 Å and 2 Ge at 3.27 Å, where Ge had 6 S at 2.43 to 3.43 Å and 2 Ge at 3.37 to 3.40 Å.", "The defect's own relaxation in HSE06 gained 0.02 eV at +2 and 0.01 eV at 0."], "on DD-RSH-CAM": ["Our DFT code then relaxed the perfect cell and two of the defect's structures in DD-RSH-CAM, on the same lattice but without dispersion forces. The perfect cell's atoms moved by up to 0.01 Å, which gained 0.01 eV, and the defect's structures were given the same moves beforehand. The valence-band top and the gap of 1.57 eV are DD-RSH-CAM's by our DFT code for the crystal's own cell, whose atoms were relaxed likewise, but on a k-mesh and with its symmetry kept. That widened the gap by 0.01 eV. DD-RSH-CAM's share of exact exchange falls from 100% at short range to 9% at long range, which is the inverse of the crystal's electronic permittivity, and is half way between at 0.4 Å.", "At each structure's end our DFT code searched for a lower electronic state, with the net spin free. The atoms were held in that search, so it can miss a state that is lower only once they have moved. For the states that count it found none more than 0.03 eV lower.", "With r²SCAN+rVV10, VASP also relaxed the states that are stable or nearly so in a larger supercell, of 144 atoms whose images lie 15.3 Å apart, and corrected them likewise. That changed their energies by 0.00 eV at 0. In that cell they and the perfect crystal were last relaxed with four k-points in place of one, which by itself changed their energies by up to 0.01 eV. DD-RSH-CAM wasn't run in that cell, and its energies at those charges are given the same changes. Any other charge takes the change of the nearest one that was repeated.", "The defect is neutral at every Fermi level, with no level found in the gap. No positive state was found to be stable in the gap. No negative state was found to be stable in the gap.", "Counting from the valence-band top, the study from r²SCAN+rVV10's energies, in HSE06's gap of 1.6 eV, has no level in the gap.", "At a charge of 0, it has 6 S at 2.75 to 3.32 Å and 2 Ge at 3.27 Å, where Ge had 6 S at 2.43 to 3.43 Å and 2 Ge at 3.36 to 3.39 Å.", "The defect's own relaxation in DD-RSH-CAM gained 0.02 eV at +2 and 0.01 eV at 0."]}, "run_times": ["HSE06 single point, with a search for lower states, in our DFT code (64 atoms): 176 s on 8 vCPUs (AMD EPYC).", "HSE06 relaxation, with a search for lower states, in our DFT code, 3 runs (64 atoms): 109 to 328 s each on 8 vCPUs (AMD EPYC, Intel Xeon).", "HSE06 band edges of the host in our DFT code, 2 runs (16 atoms): 18 to 26 s each on 16 vCPUs (AMD EPYC).", "HSE06 relaxation of the host's own cell in our DFT code (16 atoms): 64 s on 8 vCPUs (Intel Xeon).", "DD-RSH-CAM single point, with a search for lower states, in our DFT code (64 atoms): 337 s on 8 vCPUs (AMD EPYC).", "DD-RSH-CAM relaxation, with a search for lower states, in our DFT code, 3 runs (64 atoms): 144 to 480 s each on 8 vCPUs (AMD EPYC, Intel Xeon).", "DD-RSH-CAM band edges of the host in our DFT code, 2 runs (16 atoms): 22 to 32 s each on 16 vCPUs (AMD EPYC).", "DD-RSH-CAM relaxation of the host's own cell in our DFT code (16 atoms): 215 s on 8 vCPUs (Intel Xeon).", "HSE06 single point of a reference in our DFT code, 2 runs (1 to 2 atoms): 15 to 16 s each on 8 vCPUs (AMD EPYC).", "r²SCAN+rVV10 single point, with a search for lower states, in our DFT code, 2 runs (64 atoms): 70 to 96 s each on 8 vCPUs (AMD EPYC, Intel Xeon).", "r²SCAN+rVV10 single point of a reference in our DFT code, 2 runs (1 to 2 atoms): 3 to 4 s each on 8 vCPUs (AMD EPYC)."]}